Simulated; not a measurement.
{"material": "amorphous Zr₀.₈Zn₀.₂O₁.₈ on GaN", "family": "amorphous insulators on GaN and silicon carbide", "design": {"channel": "GaN", "host": "Zr", "guest": "Zn", "share": 0.2, "nitrogen": 0}, "what": "one cell of amorphous Zr₀.₈Zn₀.₂O₁.₈", "formula": "Zn7Zr28O63", "method": "Quenched from the melt with the learned potential PET-MAD, which also gave the vibrations, and relaxed with its cell in r²SCAN (our DFT code). The gap with vibrations is from one snapshot, so its difference from the gap at rest is noisy. A gap is at Γ. It passes over one filled level for every 20 anions, and up to as many empty ones that are spread over fewer than ten atoms. The optical permittivity is from r²SCAN in VASP.", "check_against_measurements": {"summary": "Barriers for holes were compared with 18 photoemission values from three groups, mostly of simple oxides on GaN. A change of insulator within one group's values was 0.63 eV off, against 1.03 eV for predicting no change, but among the metal oxides alone it was hardly better than predicting no change. Barriers for electrons failed the same check (1.6 eV off, no better than no change), and oxynitrides, the interface's own dipole and the other properties are unchecked.", "properties": {"barrier for holes": {"bar": "missed, with an error in a change of 0.63 eV, where 0.5 was allowed and predicting no change gives 1.03", "least_change_taken_as_resolved": "0.65 eV"}}, "failed": {"barrier for electrons": "an error in a change of 1.63 eV, against a bar of 0.50 and 1.60 for predicting no change"}}, "known_limit": "Against 12 measured cases on GaN and SiC, ten of this method's conduction edges were within about 0.8 eV, as often high as low. MgO's was about 3 eV too low, and that of an oxide of Al and Ti 1.5 eV too high. So a change in the barrier for electrons between insulators was no better than predicting none.", "caveats": ["By our own rule, a cell is partly crystallised if its cations' strongest Bragg peak is over half a perfect crystal's. Glassy ones have 0.15 to 0.4 of it, and some lie between.", "The hybrid's gaps of these glasses can miss those of real films by about 2 eV either way. Silica's is 9.9 eV against a measured 8.9 (Afanas'ev and Stesmans, 2000), and MgO's barriers on GaN are 2.3 eV for holes and 0.1 for electrons, against a measured 1.2 and 2.8 (Supardan and colleagues, 2019)."], "quench_ps": 15.0, "partly_crystallised": false, "density_g_cm3": 5.38, "optical_permittivity_zz": 4.459, "gap_ev": {"r2scan": 4.126, "hse06": 5.228, "dielectric_dependent_pbe0": 5.749, "dielectric_dependent_pbe0_with_vibrations": 5.28}, "cations": {"Zn": {"anions_around": 4.143, "median_bond_angstrom": 1.99}, "Zr": {"anions_around": 6.571, "median_bond_angstrom": 2.126}}, "largest_force_left_ev_angstrom": 0.03, "structure_from_learned_potential": {"lattice_angstrom": [[10.79, 0.0, 0.0], [0.0, 10.79, 0.0], [0.0, 0.0, 10.79]], "sites_fractional": [["Zn", 0.6813, 0.7881, 0.1941], ["Zr", 0.5011, 0.9009, 0.4475], ["Zn", 0.7177, 0.5338, 0.9828], ["Zr", 0.5278, 0.4505, 0.7564], ["Zr", 0.9384, 0.8576, 0.3794], ["O", 0.3831, 0.8707, 0.5924], ["O", 0.1176, 0.4107, 0.8875], ["Zr", 0.481, 0.1607, 0.8913], ["O", 0.5268, 0.5637, 0.5838], ["O", 0.5452, 0.0335, 0.3067], ["O", 0.4763, 0.3518, 0.9124], ["O", 0.616, 0.5772, 0.8384], ["O", 0.4969, 0.3389, 0.2839], ["Zr", 0.4594, 0.461, 0.4266], ["O", 0.3484, 0.6141, 0.4019], ["O", 0.2654, 0.1325, 0.2492], ["O", 0.0857, 0.9284, 0.5153], ["O", 0.8847, 0.0388, 0.4484], ["Zr", 0.1685, 0.554, 0.7855], ["O", 0.5822, 0.9234, 0.0811], ["Zr", 0.7523, 0.9141, 0.6684], ["O", 0.8596, 0.436, 0.2129], ["Zn", 0.5986, 0.7914, 0.9313], ["O", 0.1179, 0.1886, 0.4569], ["Zr", 0.4244, 0.0088, 0.1661], ["O", 0.1609, 0.4148, 0.6337], ["Zr", 0.3208, 0.0123, 0.7084], ["Zr", 0.9097, 0.7932, 0.9695], ["O", 0.4402, 0.7751, 0.8426], ["O", 0.0665, 0.7039, 0.3889], ["O", 0.4604, 0.3227, 0.5687], ["O", 0.7892, 0.9116, 0.274], ["O", 0.1397, 0.5083, 0.2425], ["O", 0.7808, 0.109, 0.6746], ["O", 0.1455, 0.122, 0.6924], ["Zr", 0.6938, 0.3632, 0.2651], ["Zr", 0.7031, 0.6522, 0.4893], ["O", 0.1852, 0.1235, 0.9941], ["O", 0.8281, 0.3946, 0.9326], ["O", 0.7459, 0.1855, 0.1891], ["Zr", 0.2635, 0.2637, 0.5743], ["O", 0.6374, 0.5114, 0.3737], ["O", 0.6605, 0.3136, 0.7241], ["O", 0.7463, 0.8477, 0.8354], ["Zr", 0.2023, 0.0198, 0.387], ["Zr", 0.0375, 0.0489, 0.0842], ["Zr", 0.8081, 0.2381, 0.8323], ["Zr", 0.9778, 0.0991, 0.5996], ["O", 0.9454, 0.9492, 0.7115], ["O", 0.0919, 0.8847, 0.0033], ["Zr", 0.6095, 0.1893, 0.5937], ["O", 0.962, 0.1722, 0.9255], ["O", 0.3493, 0.8384, 0.1127], ["O", 0.7842, 0.5222, 0.5871], ["O", 0.671, 0.1442, 0.9166], ["O", 0.7311, 0.709, 0.0394], ["Zr", 0.9452, 0.4411, 0.5924], ["Zr", 0.4234, 0.705, 0.6749], ["O", 0.2611, 0.353, 0.1101], ["O", 0.8264, 0.6863, 0.3431], ["O", 0.4059, 0.5602, 0.1425], ["O", 0.6429, 0.0116, 0.5136], ["O", 0.2729, 0.3843, 0.4189], ["O", 0.0291, 0.6, 0.6325], ["Zn", 0.4031, 0.7091, 0.243], ["Zr", 0.9645, 0.5829, 0.257], ["Zr", 0.1739, 0.5666, 0.4659], ["O", 0.2005, 0.8755, 0.7637], ["O", 0.3443, 0.9079, 0.336], ["O", 0.2218, 0.6474, 0.9459], ["O", 0.8726, 0.9663, 0.0409], ["O", 0.5649, 0.7609, 0.3369], ["O", 0.0221, 0.2296, 0.1743], ["O", 0.7021, 0.2478, 0.4339], ["O", 0.6066, 0.7875, 0.5922], ["O", 0.8546, 0.7951, 0.5549], ["O", 0.4624, 0.1716, 0.079], ["Zr", 0.0537, 0.796, 0.6624], ["Zn", 0.9102, 0.3269, 0.0753], ["Zn", 0.7134, 0.0457, 0.06], ["Zr", 0.266, 0.8311, 0.9463], ["O", 0.0065, 0.716, 0.8273], ["O", 0.969, 0.6807, 0.1056], ["O", 0.3562, 0.5345, 0.7585], ["O", 0.3256, 0.2192, 0.768], ["O", 0.335, 0.0909, 0.525], ["O", 0.9457, 0.2752, 0.6857], ["Zr", 0.45, 0.3819, 0.1016], ["Zn", 0.229, 0.5439, 0.0901], ["O", 0.3705, 0.0026, 0.8983], ["Zr", 0.1699, 0.303, 0.2611], ["O", 0.6342, 0.4287, 0.1033], ["Zr", 0.7299, 0.077, 0.3411], ["Zr", 0.1379, 0.229, 0.8591], ["O", 0.515, 0.0765, 0.7142], ["O", 0.2321, 0.6793, 0.622], ["O", 0.0101, 0.4511, 0.4248], ["O", 0.0585, 0.9646, 0.2642]]}, "structure_after_r2scan": {"lattice_angstrom": [[10.785, 0.044, 0.025], [0.044, 10.847, 0.118], [0.025, 0.118, 10.607]], "sites_fractional": [["Zn", 0.6881, 0.7817, 0.1924], ["Zr", 0.502, 0.9025, 0.4442], ["Zn", 0.7191, 0.53, 0.9826], ["Zr", 0.5241, 0.4503, 0.7575], ["Zr", 0.9391, 0.8632, 0.3737], ["O", 0.3765, 0.8721, 0.5842], ["O", 0.0906, 0.4157, 0.9109], ["Zr", 0.4748, 0.1594, 0.8891], ["O", 0.5277, 0.5627, 0.5791], ["O", 0.5471, 0.0303, 0.2989], ["O", 0.47, 0.3488, 0.916], ["O", 0.6058, 0.5802, 0.8416], ["O", 0.5108, 0.3225, 0.294], ["Zr", 0.4601, 0.4698, 0.4075], ["O", 0.3463, 0.6319, 0.4224], ["O", 0.2518, 0.1447, 0.2483], ["O", 0.0852, 0.9307, 0.5136], ["O", 0.8805, 0.034, 0.4518], ["Zr", 0.1635, 0.5506, 0.7958], ["O", 0.5866, 0.9148, 0.0783], ["Zr", 0.7519, 0.9138, 0.6636], ["O", 0.8651, 0.447, 0.1876], ["Zn", 0.6008, 0.7657, 0.9133], ["O", 0.1165, 0.1946, 0.4543], ["Zr", 0.4324, 0.9907, 0.1529], ["O", 0.1561, 0.3889, 0.6709], ["Zr", 0.3202, 0.0092, 0.7083], ["Zr", 0.9121, 0.8022, 0.9654], ["O", 0.4362, 0.7744, 0.8303], ["O", 0.0616, 0.7094, 0.3942], ["O", 0.461, 0.3245, 0.5635], ["O", 0.7881, 0.9148, 0.269], ["O", 0.1393, 0.5228, 0.2527], ["O", 0.7778, 0.1065, 0.6772], ["O", 0.1467, 0.1166, 0.689], ["Zr", 0.7066, 0.3626, 0.2588], ["Zr", 0.7014, 0.6497, 0.4904], ["O", 0.1849, 0.1411, 0.9821], ["O", 0.823, 0.3981, 0.9148], ["O", 0.7433, 0.1852, 0.1861], ["Zr", 0.2688, 0.2651, 0.5737], ["O", 0.6453, 0.508, 0.3707], ["O", 0.653, 0.3113, 0.7245], ["O", 0.7477, 0.8432, 0.8329], ["Zr", 0.2039, 0.0255, 0.3835], ["Zr", 0.0429, 0.062, 0.0766], ["Zr", 0.801, 0.2343, 0.8348], ["Zr", 0.9772, 0.0947, 0.6013], ["O", 0.9455, 0.9448, 0.7156], ["O", 0.0992, 0.8963, 0.0003], ["Zr", 0.6059, 0.1922, 0.5898], ["O", 0.9615, 0.1769, 0.9223], ["O", 0.3549, 0.8178, 0.1109], ["O", 0.7848, 0.5212, 0.5928], ["O", 0.6641, 0.1428, 0.9204], ["O", 0.7377, 0.7031, 0.0359], ["Zr", 0.943, 0.4356, 0.5973], ["Zr", 0.4153, 0.7012, 0.6629], ["O", 0.2623, 0.3632, 0.1217], ["O", 0.8231, 0.6893, 0.3405], ["O", 0.4135, 0.5353, 0.2056], ["O", 0.6383, 0.0142, 0.5129], ["O", 0.2696, 0.3974, 0.4266], ["O", 0.0323, 0.5885, 0.6349], ["Zn", 0.4033, 0.7097, 0.2537], ["Zr", 0.9599, 0.5886, 0.2549], ["Zr", 0.1707, 0.5747, 0.4631], ["O", 0.2003, 0.8753, 0.7617], ["O", 0.3459, 0.914, 0.3264], ["O", 0.2304, 0.6375, 0.955], ["O", 0.8784, 0.9714, 0.0345], ["O", 0.5669, 0.7603, 0.3378], ["O", 0.02, 0.243, 0.1674], ["O", 0.7138, 0.2465, 0.435], ["O", 0.6059, 0.7885, 0.59], ["O", 0.8581, 0.792, 0.5561], ["O", 0.4582, 0.1648, 0.0818], ["Zr", 0.053, 0.792, 0.6582], ["Zn", 0.953, 0.3632, 0.0402], ["Zn", 0.716, 0.0403, 0.0607], ["Zr", 0.2644, 0.8245, 0.9447], ["O", 0.0188, 0.7108, 0.8314], ["O", 0.9732, 0.7046, 0.1146], ["O", 0.3511, 0.5318, 0.7546], ["O", 0.3264, 0.2151, 0.7646], ["O", 0.3363, 0.0942, 0.522], ["O", 0.9444, 0.2675, 0.688], ["Zr", 0.4499, 0.3572, 0.1147], ["Zn", 0.2481, 0.547, 0.1093], ["O", 0.3687, 0.9972, 0.9109], ["Zr", 0.1552, 0.3079, 0.2716], ["O", 0.6272, 0.4258, 0.1017], ["Zr", 0.7278, 0.0778, 0.3396], ["Zr", 0.1288, 0.2416, 0.8414], ["O", 0.5134, 0.0731, 0.7157], ["O", 0.2225, 0.682, 0.628], ["O", 0.0083, 0.4467, 0.4257], ["O", 0.0582, 0.9724, 0.2618]]}, "run_times": ["r²SCAN and HSE06 on the channel's crystal in our DFT code (4 atoms): 11 s on 16 vCPUs (Intel Xeon).", "melt, quench and vibrations of the glass with PET-MAD, 6 runs (98 atoms): 1,277 to 1,939 s each on 4 vCPUs (AMD EPYC).", "r²SCAN relaxation of the glass in our DFT code, 6 runs (98 atoms): 162 to 649 s each on 16 vCPUs (Intel Xeon).", "levels of the glass in our DFT code, once with HSE06 and twice with dielectric-dependent PBE0, 6 runs (98 atoms): 333 to 477 s each on 16 vCPUs (Intel Xeon).", "melt and quench of the insulator on the channel with PET-MAD, 10 runs (289 atoms): 684 to 1,888 s each on 16 vCPUs (AMD EPYC, Intel Xeon).", "r²SCAN relaxation of the stack in our DFT code, 10 runs (379 atoms): 549 to 1,108 s each on 16 vCPUs (Intel Xeon)."]}